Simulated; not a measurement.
{"material": "ErS on CdTe(001)", "family": "metallic compounds on III–V and II–VI semiconductors", "design": {"semiconductor": "CdTe", "face": "(001)", "contact": "ErS"}, "name": "ErS on CdTe(001)", "semiconductor": "CdTe", "semiconductor_face": "(001)", "contact": "ErS", "contact_structure": "relaxed from COD 1527342", "contact_space_group": "Fm-3m", "spin": "none, so any magnetic order is left out", "terminating_element": null, "segregated_element": null, "method": "Periodic cells of alternating semiconductor and contact, each with two interfaces and its own orientation of the contact, which takes the strain. The learned potential PET-MAD chose each cell's endings and arrangement. Our DFT code then relaxed all but the semiconductor's middle in r²SCAN (PAW, 480 eV). A barrier joins r²SCAN's Fermi level to the bulk's HSE06 band edges through the electrostatic potential in that middle, with spin–orbit coupling in the valence edge. It and the interface energy are means of the cell's two interfaces. The interface energy is against the bulk semiconductor and the strained contact, whose strain energy is the learned potential's, at the chemical potentials given, which are in the middle of any range that is left free, and against the pure element for any added atoms. That with no reservoir has each cell at the potentials that favour it least, of those that the two crystals allow. A relaxation has settled once its forces are under 0.12 eV/Å and the next step promises under 0.03 eV, or once they are under 0.35 eV/Å and two steps have gained under 0.03 eV.", "check_against_measurements": {"summary": "This method failed its comparison with measurements on such contacts. Against 47 published barriers of cleanly laid contacts on III–V crystals, nearly all pure metals and two on an antimony-covered face, it was 0.30 eV off (root mean square), and 0.19 eV too low on average. The difference between two contacts on one crystal was 0.22 eV off, which is worse than the 0.17 eV of predicting none, though the difference between two semiconductors under one metal did beat that. These compounds, the ordered alloys and interface energies are unchecked. So these values are this method's, and aren't known to be a real contact's.", "properties": {}}, "known_limit": "Where our DFT code holds a lanthanide's 4f shell in the core, it uses pslibrary's PAW files with an added f projector. That projector was set by agreement with VASP, so a repeat in VASP isn't wholly independent.", "notes": ["the 4f electrons of Er are held in the core, as for a trivalent atom", "every interface is clean and at 0 K; the search lets the outer 3 to 4 Å of each crystal mix, which for a reactive metal can take up most or all of the contact, as that may be only 11 Å thick", "the search is short and can miss the lowest arrangement, and the barriers have no image lowering or band bending", "the k-mesh is shifted to leave out the zone's centre, so states at a band's very edge aren't sampled; a negative barrier means that the Fermi level lies in the band, and its size is rough", "VASP supplied the band edges' small steps from the k-mesh to the true extrema, and the spin–orbit shift", "the learned potential was given Y in place of Er", "the comparison with measurements above has no II–VI crystal; in a separate one, electron barriers on ZnS, ZnTe and CdTe were nearly 0.4 eV too low"], "caution": "Some of these results are doubtful; see the notes after them.", "electron_barrier_eV": 0.59, "hole_barrier_eV": 0.66, "hse06_band_gap_eV": 1.24, "interface_energy_J_per_m2": -0.01, "interface_energy_with_no_reservoir_J_per_m2": 0.48, "values_are": "means over the cells", "cells_without_a_result": 0, "barrier_standard_error_eV": 0.14, "barrier_standard_error_is": "from the 0.14 eV by which such a contact's cells usually scatter", "chemical_potentials_against_the_elements_eV": {"Cd": -0.57, "Te": -0.57, "Er": -2.24, "S": -2.24}, "cells": [{"contact_face": "(111)", "contact_strains_percent": [2.3, -1.5], "area_angstrom2": 64.6, "formula": "Cd21Er19S20Te24", "electron_barrier_eV": 0.59, "hole_barrier_eV": 0.66, "interface_energy_J_per_m2": -0.01, "k_mesh": [4, 4, 1], "largest_force_eV_per_angstrom": 0.113, "relaxation_settled": true, "thickest_mixed_layer_angstrom": 0.0, "contact_atoms": 39, "contact_atoms_over_3.6_angstrom_from_the_semiconductors": 34, "structure_from_the_learned_potential": {"lattice_angstrom": [[4.639, 4.639, 0.0], [-9.278, 4.639, 0.0], [-0.971, -1.882, 39.566]], "species": ["Er", "Er", "Er", "Er", "Er", "S", "S", "S", "S", "S", "Er", "Er", "Te", "Te", "Te", "Cd", "Cd", "Cd", "Te", "Te", "Te", "Cd", "Cd", "Cd", "Te", "Te", "Te", "Cd", "Cd", "Cd", "Te", "Te", "Te", "Cd", "Cd", "Cd", "Te", "Te", "Te", "Cd", "Cd", "Cd", "Te", "Te", "Te", "Cd", "Cd", "Cd", "Te", "Te", "Te", "Cd", "Cd", "Cd", "Te", "Te", "Te", "Er", "Er", "S", "S", "S", "S", "S", "Er", "Er", "Er", "Er", "Er", "S", "S", "S", "S", "S", "Er", "Er", "Er", "Er", "Er", "S", "S", "S", "S", "S"], "cartesian_positions_angstrom": [[1.134, 5.568, -16.533], [-6.237, 3.692, -16.53], [-2.522, 4.647, -16.535], [-5.289, 7.469, -16.566], [0.306, 1.885, -16.542], [3.327, 4.999, -15.071], [-6.797, 5.873, -15.032], [-3.202, 6.792, -14.986], [-0.397, 3.96, -14.946], [-4.09, 3.102, -14.808], [-1.918, 2.361, -13.3], [-4.763, 5.338, -13.25], [2.348, 4.527, -11.618], [-6.916, 4.395, -11.511], [-2.412, 4.662, -11.426], [-0.024, 0.054, -9.91], [0.19, 4.726, -9.835], [-4.784, 4.577, -9.684], [0.025, 2.351, -8.248], [-4.647, 7.001, -8.225], [0.004, 6.925, -8.094], [-2.246, 2.32, -6.55], [-2.379, 6.952, -6.54], [2.331, 2.321, -6.569], [-2.32, 4.639, -4.92], [-6.959, 4.639, -4.92], [2.32, 4.639, -4.92], [0.0, 0.0, -3.28], [0.0, 4.639, -3.28], [-4.639, 4.639, -3.28], [0.0, 2.32, -1.64], [0.0, 6.959, -1.64], [-4.639, 6.959, -1.64], [-2.32, 6.959, 0.0], [2.32, 2.32, 0.0], [-2.32, 2.32, 0.0], [-6.959, 4.639, 1.64], [2.32, 4.639, 1.64], [-2.32, 4.639, 1.64], [0.0, 4.639, 3.28], [-4.639, 4.639, 3.28], [0.0, 0.0, 3.28], [0.0, 6.959, 4.92], [-4.639, 6.959, 4.92], [0.0, 2.32, 4.92], [2.328, 2.39, 6.541], [-2.321, 2.32, 6.568], [-2.319, 6.897, 6.548], [-6.935, 4.644, 8.092], [2.273, 4.659, 8.224], [-2.357, 4.625, 8.246], [0.055, 0.155, 9.69], [-4.734, 4.458, 9.826], [-0.059, 4.675, 9.906], [-4.671, 7.06, 11.426], [0.26, 2.294, 11.506], [-4.528, 2.302, 11.616], [3.942, 4.782, 13.241], [-2.366, 6.576, 13.298], [-7.741, 4.11, 14.804], [-3.96, 5.053, 14.95], [2.489, 3.222, 14.973], [-1.233, 2.182, 15.02], [-0.364, 5.964, 15.067], [-1.888, 4.344, 16.547], [1.808, 5.305, 16.551], [-4.65, 7.18, 16.528], [0.947, 1.618, 16.519], [-5.576, 3.517, 16.53], [-2.496, 6.552, 18.15], [-3.473, 2.816, 18.173], [4.005, 4.704, 18.149], [-6.2, 5.639, 18.143], [0.269, 3.729, 18.176], [2.446, 3.123, 19.765], [-7.757, 4.073, 19.759], [-0.384, 5.877, 19.797], [-1.319, 2.186, 19.797], [-4.074, 4.978, 19.776], [-4.673, 7.141, 21.39], [-5.642, 3.398, 21.406], [1.768, 5.243, 21.421], [0.858, 1.582, 21.387], [-1.952, 4.322, 21.417]]}, "structure_relaxed_in_r2scan": {"lattice_angstrom": [[4.639, 4.639, 0.0], [-9.278, 4.639, 0.0], [-0.957, -1.852, 39.354]], "species": ["Er", "Er", "Er", "Er", "Er", "S", "S", "S", "S", "S", "Er", "Er", "Te", "Te", "Te", "Cd", "Cd", "Cd", "Te", "Te", "Te", "Cd", "Cd", "Cd", "Te", "Te", "Te", "Cd", "Cd", "Cd", "Te", "Te", "Te", "Cd", "Cd", "Cd", "Te", "Te", "Te", "Cd", "Cd", "Cd", "Te", "Te", "Te", "Cd", "Cd", "Cd", "Te", "Te", "Te", "Cd", "Cd", "Cd", "Te", "Te", "Te", "Er", "Er", "S", "S", "S", "S", "S", "Er", "Er", "Er", "Er", "Er", "S", "S", "S", "S", "S", "Er", "Er", "Er", "Er", "Er", "S", "S", "S", "S", "S"], "cartesian_positions_angstrom": [[1.122, 5.544, -16.483], [-6.254, 3.673, -16.482], [-2.529, 4.647, -16.513], [-5.32, 7.459, -16.483], [0.303, 1.864, -16.481], [3.331, 4.997, -15.057], [-6.809, 5.858, -15.018], [-3.217, 6.765, -14.981], [-0.422, 3.943, -14.957], [-4.103, 3.081, -14.856], [-1.988, 2.37, -13.36], [-4.759, 5.248, -13.326], [2.35, 4.575, -11.624], [-6.879, 4.456, -11.499], [-2.398, 4.667, -11.489], [-0.017, 0.067, -9.937], [0.177, 4.738, -9.866], [-4.725, 4.582, -9.724], [0.025, 2.366, -8.257], [-4.636, 7.012, -8.238], [0.006, 6.932, -8.108], [-2.252, 2.319, -6.56], [-2.373, 6.956, -6.553], [2.334, 2.321, -6.584], [-2.32, 4.639, -4.92], [-6.959, 4.639, -4.92], [2.32, 4.639, -4.92], [0.0, 0.0, -3.28], [0.0, 4.639, -3.28], [-4.639, 4.639, -3.28], [0.0, 2.32, -1.64], [0.0, 6.959, -1.64], [-4.639, 6.959, -1.64], [-2.32, 6.959, 0.0], [2.32, 2.32, 0.0], [-2.32, 2.32, 0.0], [-6.959, 4.639, 1.64], [2.32, 4.639, 1.64], [-2.32, 4.639, 1.64], [0.0, 4.639, 3.28], [-4.639, 4.639, 3.28], [0.0, 0.0, 3.28], [0.0, 6.959, 4.92], [-4.639, 6.959, 4.92], [0.0, 2.32, 4.92], [2.322, 2.378, 6.558], [-2.322, 2.31, 6.589], [-2.32, 6.899, 6.566], [-6.938, 4.64, 8.119], [2.264, 4.642, 8.247], [-2.372, 4.62, 8.265], [0.053, 0.091, 9.743], [-4.744, 4.468, 9.881], [-0.071, 4.665, 9.948], [-4.664, 7.049, 11.521], [0.164, 2.247, 11.52], [-4.595, 2.294, 11.642], [4.037, 4.772, 13.365], [-2.376, 6.631, 13.407], [-7.724, 4.113, 14.906], [-3.948, 5.072, 15.009], [2.515, 3.23, 15.033], [-1.226, 2.173, 15.072], [-0.357, 5.965, 15.104], [-1.858, 4.348, 16.528], [1.81, 5.318, 16.544], [-4.647, 7.176, 16.571], [0.967, 1.629, 16.533], [-5.554, 3.526, 16.541], [-2.48, 6.548, 18.124], [-3.444, 2.832, 18.142], [4.01, 4.722, 18.127], [-6.197, 5.629, 18.133], [0.279, 3.752, 18.141], [2.444, 3.126, 19.675], [-7.772, 4.059, 19.696], [-0.361, 5.907, 19.73], [-1.302, 2.206, 19.748], [-4.069, 4.982, 19.709], [-4.689, 7.135, 21.277], [-5.651, 3.418, 21.291], [1.775, 5.245, 21.298], [0.863, 1.576, 21.274], [-1.944, 4.346, 21.286]]}}], "notes_on_the_results": {"notes": ["in cell 1 the two interfaces together are rich in the semiconductor's anions, as the search could choose among a face's endings and add atoms; a real contact with fewer to draw on could have another barrier", "a negative interface energy may mean that the two crystals gain by reacting, or may come from where a free chemical potential was put in its range. The barrier is that of the arrangements found, and another search could give a different one", "the search could add or remove atoms at the chemical potentials given, as if from a reservoir, and the interface energy includes what that gained; had the two crystals been their only source, with pure elements left over, the same cells would give 0.48 J/m², or less if those elements reacted in turn", "the calculated gap is 0.2 to 0.4 eV narrower than the measured one"]}, "run_times": ["structure search with the learned potential PET-MAD (84 atoms): 391 s on 16 vCPUs (AMD EPYC).", "r²SCAN relaxation in our DFT code (84 atoms): 82 s on 16 vCPUs (AMD EPYC).", "r²SCAN single point in our DFT code (84 atoms): 473 s on 16 vCPUs (AMD EPYC)."]}